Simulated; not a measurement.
{"formula": "Hf3TiO8", "space_group": "I-42m", "property": "point defect", "of": {"defect": "Nb on Hf's site", "site": ["Hf", "4d", 0, 0.5, 0.25]}, "method": {"name": "DD-RSH-CAM supercell at one k-point, with the atoms held where r²SCAN left them after a search in PBEsol, and corrected for its size", "program": "VASP 6.6.1, with our DFT code for the band gap and the permittivities, and pydefect 0.10.1 for the correction", "known_error": "Seventeen donors' levels were 0.19 eV from measured ones on average, but the six deeper than 0.1 eV were 0.4 off and the worst 1.7."}, "notes": ["Where Nb has a partly filled d or f shell, its levels are less sure, since its structures and spins are r²SCAN's, and a hybrid too can misplace such a shell.", "Each charge's spin was chosen in PBEsol, at a k-point that splits degenerate levels, so a higher one may be the true one. Only the nearest neighbours are listed, so longer bonds may be left out.", "The remaining notes are on the crystal's structure and ground state.", "In a wide-gap oxide of Ti, V, Nb, Ta, Mo or W, the gap in r²SCAN is typically 0 to 15% below the measured edge of absorption, by our tests."], "caution": "Some of these results are doubtful; see the notes after them.", "values": {"host_band_gap_eV": 6.28, "stable_charges": null, "transition_levels": [{"charges": "+1/0", "above_valence_band_eV": 4.17, "below_conduction_band_eV": 2.11}, {"charges": "0/-1", "above_valence_band_eV": 4.72, "below_conduction_band_eV": 1.56}, {"charges": "-1/-3", "above_valence_band_eV": null, "below_conduction_band_eV": null}]}, "structure": {"cell": {"a": 5.012, "c": 10.408}, "sites": [["Hf", "2a", 0, 0, 0], ["Hf", "4d", 0, 0.5, 0.25], ["Ti", "2b", 0, 0, 0.5], ["O", "8i", 0.208, 0.208, 0.1572], ["O", "8i", 0.2238, 0.2238, 0.4084]], "relaxed_in": "r²SCAN", "starting_structure": "an ordered model of a disordered alloy, made by putting other elements into a structure from the Materials Project or the Crystallography Open Database and relaxing it with the learned potential PET-OMat"}, "ground_state": {"method": "r²SCAN", "program": "our DFT code", "energy_above_hull_meV_per_atom": 35, "magnetic_order": "none"}, "repeats": [{"of": "the study of a defect in DD-RSH-CAM", "report": ["Where the record gives no value, any figure that this repeat has for it isn't a value either.", "Our DFT code repeated one DD-RSH-CAM run for each charge that counts, on the structure that was picked from VASP's runs, with its own PAW files. Counting from the valence-band top, it has (+1/0) at 4.48 eV (4.17 eV); (0/−1) at 5.02 eV (4.72 eV); (−1/−3) at 5.25 eV (4.91 eV). VASP's values are in brackets. The gap, the step from the supercell's k-point to the true valence-band top and the permittivity weren't repeated. Our DFT code's orbitals weren't examined, so VASP's runs decide which states count.", "The repeat doesn't remove any doubt that the notes give."], "run_times": {"this_calculation": ["Our DFT code, DD-RSH-CAM single point, 6 runs (60 atoms, 1 k-point): from 2.6 min to 40 min (spin-polarised, charged cell) on 16 vCPUs (AMD EPYC), summing to 94 min.", "pydefect, finite-size charge corrections, 4 runs: 2 s each on 4 vCPUs (AMD EPYC), summing to 8 s.", "Our DFT code, r²SCAN single point with band energies (12 atoms, 147 k-points, bands at 26 k-points): 18 s on 4 vCPUs (AMD EPYC).", "Together these used 25 vCPU-hours."]}}], "notes_on_the_results": {"notes": ["Charges from +1 to −3 were calculated, in a supercell of 60 atoms whose images lie 9.5 Å apart. There, at one mean-value k-point, away from Γ, VASP relaxed 20 defect structures with PBEsol, and then, with r²SCAN, the best at each charge that the defect held. A relaxation stops, often at its first step in the second functional, once it is predicted to gain under 4 meV more in the first or 8 meV in the second, and that gain is counted. One that runs out of steps may have up to 50 meV left. The size correction (after Kumagai and Oba) uses a static permittivity of 17 to 56 by axis. Of two sites it is on the one that is lowest at a charge of +1, by 0.34 eV in PBEsol. Its other charges were started only there, and on another site its levels may differ.", "VASP then ran DD-RSH-CAM on five of the defect's structures and on the perfect cell, with the atoms held. Those are the states that were stable in r²SCAN or might become so, and the hybrid hasn't tested any other charge. The valence-band top is the perfect cell's highest level, moved by r²SCAN's step from its k-point to the true top, and the gap of 6.3 eV is DD-RSH-CAM's by our DFT code. These values leave out spin–orbit coupling, which hardly changes the ground state's gap. DD-RSH-CAM's share of exact exchange falls from 100% at short range to 20% at long range, which is the inverse of the crystal's electronic permittivity, and is half way between at 0.3 Å. Where a band edge is made of d levels whose shell isn't full, DD-RSH-CAM's gap can be far too wide: by 1 to 3 eV in the monoxides from MnO to NiO (Liu et al., 2020, J. Phys.: Condens. Matter 32, 015502). In our tests it is 0.7 eV too wide in TiO₂, whose shell is empty, and in LiCoO₂, whose cobalt has no moment, it is 6.5 eV where HSE06 gives 4.2.", "The study in r²SCAN has these doubts. At a charge of −3, but for the move of the conduction-band bottom to HSE06's, electrons are bound hardly more deeply than in the perfect crystal, if at all, and may lie on the host. So that charge isn't counted. Whether a charge more negative than −1 is stable isn't known, since that turns on an energy that this method can't give. The hybrid ran only on its structures, so a level beside a charge of −3 isn't settled here either.", "As the Fermi level rises through the gap, the defect's charge seems to go from +1 to 0, then −1, then −3. (+1/0) lies 4.17 eV above the valence-band top and 2.11 eV below the conduction-band bottom. (0/−1) lies 4.72 eV above the valence-band top and 1.56 eV below the conduction-band bottom. (−1/−3) isn't settled, and came out 4.91 eV above the valence-band top and 1.37 eV below the conduction-band bottom. It takes more than one electron at once (negative U), and there the charge −2 lies 0.26 eV higher.", "Counting from the valence-band top, the study from r²SCAN's energies, in HSE06's gap of 5.2 eV, has (+1/0) at 3.84 eV; (0/−1) at 4.30 eV; (−1/−3) at 4.59 eV. That puts (+1/0) 1.31 eV, (0/−1) 0.86 eV and (−1/−3) 0.56 eV below HSE06's conduction-band bottom. Not all of that study's levels are settled.", "At a charge of +1, it has 8 O at 1.94 to 2.48 Å, where Hf had 8 O at 2.04 to 2.43 Å. At a charge of 0, with one unpaired electron and 93% of the atoms' spin on one Nb, it has 8 O at 2.01 to 2.52 Å, where Hf had 8 O at 2.04 to 2.43 Å. At a charge of −1, with two unpaired electrons and 93% of the atoms' spin on one Nb, it has 8 O at 2.13 to 2.46 Å, where Hf had 8 O at 2.04 to 2.43 Å. At a charge of −3, with four unpaired electrons and 95% of the atoms' spin on one Nb and two Ti, it has 8 O at 2.12 to 2.45 Å, where Hf had 8 O at 2.04 to 2.43 Å.", "At a charge of −2, DD-RSH-CAM leaves a force of 2.7 eV/Å, net of any in the perfect cell, on an atom of a localised state that misses being stable by 0.26 eV, so that state might gain up to some tenths of an eV by relaxing.", "In the study in r²SCAN, the last electron at a charge of −1 is bound hardly more deeply, if at all, than one that traps itself in the perfect crystal, which gains 0.86 eV with its self-interaction avoided. So it may belong or pass to the host, and that charge may not be stable."]}, "run_times": {"this_property": ["Our DFT code, r²SCAN DFPT permittivity and Born charges with their ground state (12 atoms, 75 k-points, 75-point k-mesh for the density and further k-points of its own for the field's response): 13 s on 4 vCPUs (AMD EPYC).", "Our DFT code, RPA@r²SCAN dielectric matrix at one q-point with its ground state (12 atoms, 9 k-points, 1,173 empty bands, 150 eV screening cutoff): 24 s on 16 vCPUs (AMD EPYC).", "Our DFT code, DD-RSH-CAM single point (12 atoms, 75 k-points): 29 s on 16 vCPUs (AMD EPYC).", "Our DFT code, DD-RSH-CAM's screened stand-in single point with band energies (12 atoms, 75 k-points, bands at 5 k-points): 72 s on 16 vCPUs (AMD EPYC).", "Our DFT code, HSE06 single point with band energies (12 atoms, 75 k-points, bands at 5 k-points): 58 s on 16 vCPUs (AMD EPYC).", "Our DFT code, r²SCAN single point with band energies (12 atoms, 147 k-points, bands at 4 k-points): 11 s on 4 vCPUs (AMD EPYC).", "Our DFT code, r²SCAN DFPT Γ-point phonons, permittivity and Born charges with their ground state (12 atoms, 75 k-points, 75-point k-mesh for the density and further k-points of its own for the field's response): 20 s on 16 vCPUs (AMD EPYC).", "Our DFT code, r²SCAN DFPT Γ-point phonons with their ground state (12 atoms, 288 k-points): 49 s on 16 vCPUs (AMD EPYC).", "pydefect, finite-size charge corrections, 26 runs: 2 to 3 s each on 4 vCPUs, summing to 57 s.", "Its runs, timed or not, include those on the perfect crystal, and the semilocal search for the defect's structures."]}}